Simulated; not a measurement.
{"formula": "C4H5N5O4", "space_group": "Pc", "property": "Bader charges", "method": {"name": "r²SCAN+rVV10, with Bader's analysis of the density", "program": "our DFT code", "known_error": "In our tests on over 100 crystals, our DFT code's and VASP's mean charges of an element differed by 0.01 e in the median, and by about 0.3 e at most, in perchlorates, where our DFT code's match a calculation with all the electrons."}, "notes": ["Sites are numbered by element in the order of the structure's list, and are given only where an element's atoms differ by 0.05 e or more.", "A Bader charge is not an oxidation state: in a salt it's usually smaller, and in an alloy it also counts how the atoms share the space.", "Our own script averages the atoms' charges, and gives any maximum of the density on a bond between two like atoms of a non-metal or metalloid to those atoms."], "caution": "The crystal's structure or ground state is in some doubt; see the notes after the results.", "values": {"mean_charges_e": {"C": 0.72, "H": 0.26, "O": -0.51, "N": -0.42}, "charges_of_unlike_sites_e": {"C1": 0.89, "C2": 0.7, "C3": 0.34, "C4": 0.94, "H1": 0.06, "H2": 0.51, "H3": 0.1, "H4": 0.06, "H5": 0.56, "O1": -0.5, "O2": -0.49, "O3": -0.55, "O4": -0.5, "N1": 0.22, "N2": -1.28, "N3": -0.57, "N4": -0.77, "N5": 0.29}, "mean_basin_volumes_Å3": {"C": 7.9, "H": 4.5, "O": 15.1, "N": 10.6}}, "structure": {"cell": {"a": 4.116, "b": 11.707, "c": 7.073, "beta": 98.53}, "sites": [["C", "2a", 0, 0.1459, 0], ["C", "2a", 0.1065, 0.261, 0.0238], ["C", "2a", 0.4615, 0.2713, 0.3412], ["C", "2a", 0.8945, 0.315, 0.8706], ["H", "2a", 0.2765, 0.224, 0.4043], ["H", "2a", 0.3554, 0.3966, 0.1278], ["H", "2a", 0.532, 0.3463, 0.4277], ["H", "2a", 0.674, 0.216, 0.3399], ["H", "2a", 0.6192, 0.0724, 0.7934], ["O", "2a", -0.0104, 0.046, 0.5217], ["O", "2a", 0.1058, 0.4926, 0.9101], ["O", "2a", 0.3979, 0.0478, 0.1866], ["O", "2a", 0.6714, 0.4668, 0.6972], ["N", "2a", 0.1333, 0.044, 0.0743], ["N", "2a", 0.3287, 0.3118, 0.1507], ["N", "2a", 0.6815, 0.243, 0.7729], ["N", "2a", 0.7444, 0.1433, 0.8519], ["N", "2a", 0.8885, 0.4317, 0.8221]], "relaxed_in": "r²SCAN+rVV10", "starting_structure": "a measured one from the Crystallography Open Database"}, "ground_state": {"method": "r²SCAN+rVV10", "program": "our DFT code", "energy_above_hull_meV_per_atom": 564, "magnetic_order": "none"}, "notes_on_the_results": {"notes": ["The remaining notes are on the crystal's structure and ground state.", "Its volume ends 5% smaller than in the measured structure from which it began. The calculation leaves out thermal and zero-point expansion.", "In our tests on crystals of molecules, so narrow a gap in r²SCAN+rVV10 was typically 25 to 40% narrower than HSE06's, which may itself be too narrow."]}, "run_times": {"this_property": ["Our DFT code, r²SCAN+rVV10 single point with Bader charges (36 atoms, 112 k-points): 26 s on 16 vCPUs (AMD EPYC)."]}}